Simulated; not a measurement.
{"formula": "Mg4Ta2O9", "space_group": "P-3c1", "property": "relaxed structure and ground state", "method": {"name": "RPBE", "program": "dft", "in_general": "The crystal is relaxed with density functional theory in a plane-wave PAW code, using RPBE, a GGA functional, with spin. DFT starts from a learned potential's guess (PET-MAD or PET-OMat) where that lies near the starting structure, and from the starting structure too where the guess goes far. A few collinear magnetic orders are tried wherever a moment survives, and the relaxation keeps the starting symmetry unless such an order lowers it. All this is at 0 K, for perfectly ordered crystals, without zero-point energy, spin–orbit coupling, a Hubbard U or long-range dispersion forces."}, "values": {"volume_Å3_per_atom": 11.41, "density_g_per_cm3": 5.85, "formation_energy_eV_per_atom": -2.659, "band_gap_eV": 4.3, "least_direct_gap_eV": 4.32, "magnetic_order": "none"}, "structure": {"cell": {"a": 5.255, "c": 14.316}, "sites": [["Mg", "4d", "1/3", "2/3", 0.0169], ["Mg", "4d", "1/3", "2/3", 0.3083], ["Ta", "4c", 0, 0, 0.1432], ["O", "6f", 0.2871, 0, 0.25], ["O", "12g", 0.0285, 0.3432, 0.9149]], "relaxed_in": "RPBE", "starting_structure": "a measured one from the Crystallography Open Database", "before_relaxation": {"space_group": "P-3c1", "cell": {"a": 5.165, "c": 14.046}, "sites": [["Mg", "4d", "1/3", "2/3", 0.0164], ["Mg", "4d", "1/3", "2/3", 0.3085], ["Ta", "4c", 0, 0, 0.1426], ["O", "6f", 0.29, 0, 0.25], ["O", "12g", 0.033, 0.351, 0.914]]}}, "measured": ["Measured at an unlisted temperature: a = 5.165 Å and c = 14.046 Å (Halle and Müller-Buschbaum, Zeitschrift für anorganische und allgemeine Chemie, 1988; COD 2002422). The relaxed volume is 5.5% larger. In the measured cell, the relaxed fractional coordinates put every atom within 0.04 Å of its measured place."], "notes_on_the_results": {"notes": ["Relaxed Mg₄Ta₂O₉: space group P-3c1, 30 atoms in the primitive cell, 11.41 Å³ per atom, 5.85 g/cm³", "Neighbours: Mg1 has 6 O (3 at 2.12 and 3 at 2.21 Å) [MgO₆ octahedron, angles 81 to 100°]. Mg2 has 6 O (3 at 2.06 and 3 at 2.25 Å) [MgO₆ octahedron, angles 79 to 105°]. Ta has 6 O (3 at 1.92 and 3 at 2.15 Å) [TaO₆ octahedron, uneven bonds, angles 75 to 103°]. O1 has 2 Mg at 2.06 Å and 2 Ta at 2.15 Å. O2 has 1 Ta at 1.92 Å and 3 Mg (1 at 2.12, 1 at 2.21 and 1 at 2.25 Å). The shortest Mg–Mg distance is 2.99 Å, Ta–Ta 3.06 Å and Mg–Ta 3.11 Å.", "Formation energy: −2.659 eV per atom, from hcp Mg (space group P6_3/mmc), bcc Ta (space group Im-3m) and O₂ molecules.", "Magnetism: no moments survive from a start with parallel spins.", "Band gap (RPBE): 4.30 eV, indirect, from K to Γ. The least direct gap is 4.32 eV, at Γ."]}, "run_times": {"this_calculation": ["RPBE single point, 2 runs (30 atoms): 9 s (144 k-points) and 11 s (36 k-points, spin-polarised) on 4 vCPUs (AMD EPYC).", "RPBE relaxation (30 atoms, 36 k-points, 7 steps): 26 s on 4 vCPUs (AMD EPYC).", "RPBE single point with band energies (30 atoms, 36 k-points, bands at 49 k-points): 22 s on 16 vCPUs (Intel Xeon).", "RPBE single point with band energies (30 atoms, 36 k-points, bands at 16 k-points): 8 s on 4 vCPUs (AMD EPYC).", "Together these used 9.5 vCPU-minutes."]}}